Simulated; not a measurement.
{"formula": "CaMg2Zn6", "space_group": "P6/mmm", "property": "optical response and colour of a metal", "method": {"name": "r²SCAN", "program": "dft", "known_error": "In our tests on 21 metals, its reflectance near 633 nm missed the measured one by 4 percentage points in the median, but by 19 to 28 in copper, TiN and AuAl₂, and in an earlier test by 38 in VN."}, "notes": ["The spectrum is that of independent particles, without local fields or spin–orbit coupling. The free electrons' damping isn't calculated, but taken as 0.1 eV. The transitions between bands are smeared by 0.1 eV, and their lifetimes, which would smooth peaks and dips, are left out.", "A reflectance is a flat surface's at normal incidence, and the colour is that of its mirror reflection in daylight. They and ε are means over polarisations. The film is free-standing and has that mean ε, and the sunlight is AM1.5G. The sphere is far smaller than the wavelength, and a value for a range is a mean over photon energy.", "The lowest plasmon is taken as the first energy at which ε₁ rises through zero with an ε₂ under 2, or under 5 if that zero is sharp. The strongest peak of energy loss can lie far higher. Over 8 eV ε₁ often grazes zero, so the plasmon can be many eV wide, and another zero could have counted. Its energy hasn't been tested against measurement."], "values": {"unscreened_plasma_energy_of_free_electrons_eV": 6.23, "least_unscreened_plasma_energy_over_polarisations_eV": 5.79, "polarisation_of_plasmon_and_onset": "along c", "lowest_plasmon_eV": 11.61, "interband_onset_eV": null, "reflectance_percent": {"450 nm": 74, "550 nm": 74, "633 nm": 81, "650 nm": 82}, "permittivity_at_633_nm": {"ε1": -25, "ε2": 19}, "interband_ε2": {"0.5 eV": 71, "0.75 eV": 65, "1 eV": 47, "1.25 eV": 46, "1.5 eV": 40, "2 eV": 18, "3 eV": 8.2, "5 eV": 3.6}, "plasmonic_quality_−ε1/ε2_at_633_nm": 1.3, "colour_CIELAB": {"L*": 90, "a*": 3, "b*": 2, "C*": 3}, "sunlight_absorbed_by_an_opaque_piece_percent": 21, "daylight_through_a_10_nm_film_percent": 21, "width_of_hyperbolic_range_eV": 0.0, "absorption_of_a_small_sphere_in_water_um2_per_um3": {"400 to 700 nm": 12, "700 to 1350 nm": 1.9}, "mean_interband_ε2_from_800_to_2500_nm": 53}, "structure": {"cell": {"a": 7.633, "c": 3.232}, "sites": [["Ca", "1a", 0, 0, 0], ["Mg", "2c", "1/3", "2/3", 0], ["Zn", "6k", 0.3384, 0, 0.5]], "relaxed_in": "r²SCAN", "starting_structure": "a calculated one from the Alexandria database"}, "ground_state": {"method": "r²SCAN", "program": "dft", "energy_above_hull_meV_per_atom": 102, "magnetic_order": "none"}, "notes_on_the_results": {"notes": ["The free electrons' plasma energy is 6.23 eV (5.8 across c and 7.0 along c). The plasmon is given for light polarised along c, where the crystal conducts best. With the transitions between bands, the lowest plasmon lies at 11.61 eV, where that polarisation's ε₁ rises through zero and ε₂, with the free electrons' part, is 0.57.", "For light polarised along c, the ε₂ of the transitions between bands is already over 1 at 0.3 eV, the lowest energy that is looked at, so no onset is given. A clear window, in which it stays under 1 just above the plasmon, is looked for only where the plasmon lies under 5 eV.", "At 633 nm, depending on the polarisation, it reflects 80% across c and 83% along c, a contrast of 2 points by the unrounded values.", "Between 0.5 and 5 eV, a small sphere of it in water absorbs with its most prominent peak at 2.20 eV, where its cross-section for each volume is 13 μm² per μm³ and ε is −5.9 + 7.3i for the polarisation that absorbs most. By 5 eV that cross-section has risen further, to 146. The sphere's plasmon needs ε₁ near −3.5 and a small ε₂."]}, "run_times": {"this_property": ["r²SCAN single point with independent-particle optics (9 atoms, 468 k-points, 108 bands, k·p interpolation between the k-points): 76 s on 4 vCPUs (Intel Xeon)."]}}